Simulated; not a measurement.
{"formula": "CsNa2AuO2", "space_group": "Pnnm", "property": "spin–orbit splittings at the band edges", "method": {"name": "r²SCAN with spin–orbit coupling", "program": "dft", "known_error": "In our tests on 11 semiconductors with no atom heavier than tellurium, r²SCAN's split-off energies were typically 5% under the measured ones (in Carrier and Wei, arXiv:cond-mat/0403409), while its gaps are usually too narrow, and its spin splittings have had only one test against measurement (Sakano et al., arXiv:1205.3005)."}, "notes": ["The bands, and so the gap, were made self-consistent with spin–orbit coupling, with no atom moved.", "The crystal has an inversion, which with time reversal keeps every level twofold, so no band's spins are split.", "Coordinates of k are in the reciprocal axes of the conventional cell.", "The remaining notes are on the crystal's structure and ground state.", "In our tests on compounds of Rh, Ir, Pd, Pt or Au with oxygen or a halogen, the gap in r²SCAN was typically 30 to 50% narrower than HSE06's, which may itself be too wide.", "With spin–orbit coupling a gap in r²SCAN is usually too narrow, so it needn't be nearer the real one than the gap without."], "values": {"r²SCAN_gap_without_the_coupling_eV": 2.32, "r²SCAN_gap_with_the_coupling_eV": 2.11, "valence_top_at": "zone-boundary point k = (0.5, 0.5, 0)", "conduction_bottom_at": "zone-boundary point k = (0, 0.5, 0.5)", "valence_spin_splitting_meV": 0, "valence_spin_splitting_coefficient_α_eV_Å": 0, "conduction_spin_splitting_meV": 0, "conduction_spin_splitting_coefficient_α_eV_Å": 0}, "structure": {"cell": {"a": 5.838, "b": 9.883, "c": 4.143}, "sites": [["Cs", "2a", 0, 0, 0], ["Na", "4g", 0.4665, 0.2217, 0], ["Au", "2c", 0, 0.5, 0], ["O", "4g", 0.1937, 0.6686, 0]], "relaxed_in": "r²SCAN", "starting_structure": "a calculated one, made by putting other elements into a structure from the Materials Project or the Crystallography Open Database and relaxing it with the learned potential PET-OMat"}, "ground_state": {"method": "r²SCAN", "program": "dft", "energy_above_hull_meV_per_atom": 0, "magnetic_order": "none"}, "notes_on_the_results": {"notes": ["Without the coupling, neither edge is a threefold level that lies clear of the other bands, so no split-off energy is given."]}, "run_times": {"this_property": ["r²SCAN+SOC single point with band energies (12 atoms, 40 k-points, with a search for the band edges over many further k-points): 9 s on 16 vCPUs (AMD EPYC)."]}}